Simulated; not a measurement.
{"formula": "Ti4Au2In5", "space_group": "P2/m", "property": "a calculation that gave no result", "of": {"calculation": "a calculation of field gradients", "settings": {"element": "Au", "spin_orbit": false}}, "method": {"name": "a calculation of field gradients, for the crystal as relaxed in r²SCAN", "program": "dft"}, "notes": ["The remaining notes are on the crystal's structure and ground state.", "r²SCAN can give a metal moments that are too large, or that the real one lacks, and can choose the wrong order."], "structure": {"cell": {"a": 7.48, "b": 3.062, "c": 9.424, "beta": 94.37}, "sites": [["Ti", "2m", 0.2574, 0, 0.5673], ["Ti", "2m", 0.3101, 0, 0.1246], ["Au", "2n", 0.4244, 0.5, 0.362], ["In", "1b", 0, 0.5, 0], ["In", "2n", 0.044, 0.5, 0.3233], ["In", "2n", 0.338, 0.5, 0.8536]], "relaxed_in": "r²SCAN", "starting_structure": "a calculated one from the Alexandria database"}, "ground_state": {"method": "r²SCAN", "program": "dft", "energy_above_hull_meV_per_atom": 46, "magnetic_order": "antiferromagnetic"}, "notes_on_the_results": {"notes": ["The electrons settled in another state when they were calculated again."]}, "run_times": {"this_calculation": ["r²SCAN single point with electric field gradients, 3 runs (22 atoms, 420 k-points, spin-polarised, 800 eV cutoff): 5.9 to 8.0 min each on 32 vCPUs (AMD EPYC), summing to 20 min."]}}